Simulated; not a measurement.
{"film": "amorphous InGaZnO₄ of low density (5.24 g/cm³)", "defect": "one H in an oxygen vacancy", "method": "Plane-wave PAW DFT in VASP 6.6.1, with the potentials In_d, Ga_d_GW, Zn, O and H, at 450 eV, in a periodic amorphous cell of about 72 metal atoms, made self-consistent at the one k-point (¼, ¼, ¼). Each run begins with a rough one in PBEsol, which in a charged cell gives a BRMIX warning, as it starts from neutral atoms. Every run is a single point at a structure that r²SCAN relaxed in our DFT code, in a cell that a learned potential had quenched. A defect's structure is a minimum from a search about one site. It needn't be the lowest there, nor its charge the stable one. The cell has one defect for about 100 O, and a uniform background cancels any charge. Its O are matched to the perfect film's by the least movement, which also names any vacant site, and a distance from the defect is from the nearest of that site and its H. r²SCAN and LAK are meta-GGAs, and HSE06 is a screened hybrid. A shift is a core electron's binding energy, as XPS sees it, less its element's mean in the perfect cell. An initial-state shift has no hole, and is that of the depth of r²SCAN's 1s level, for the metals too. A shift with the hole comes from the cost in total energy of taking an electron from one atom's O 1s, In 3d, Ga 2p or Zn 2p shell and out of the cell, while the valence electrons relax, without spin, and the atoms and the other core electrons are held. That cost less the 1s level's depth is set against its mean over eight O, or two atoms of that metal, drawn at random from the perfect cell, and the difference is added to the initial-state shift. A defect's cell is aligned with the perfect one on the levels of the half of the atoms that lie furthest from the defect. The atoms described are any hydroxyl's O, the nearest metal to any H on metal and, where electrons are trapped, the nearby metal or pair of metals whose spheres gain most s electrons in r²SCAN. Beside an H, those must also match the metals that hold the electrons in our DFT code. If that leaves no O or no metal, the most changed one is added, which is that within 4 Å whose 1s level the defect moves most, up or down. In, Ga and Zn count as bonded to O within 2.65, 2.35 and 2.5 Å, and to H within 2.45, 2.2 and 2.25, and H to O within 1.3.", "film's_making": "The film is modelled by 8 cubic, periodic and stoichiometric cells of 168 atoms, with no surface and no hydrogen of their own. A learned potential cooled each from a melt, at 10 K/ps from 1,900 to 700 K, in a swollen box that it then released, which left it less dense, with wider voids. r²SCAN relaxed the cells to zero pressure, though a cube keeps a shear stress of about 1 GPa, and aged them: it put a vacancy (neutral, and +2) or a proton at each O, or a hydride beside each metal atom, relaxed, undid that and relaxed again, and kept any form that was over 0.04 eV lower with no O–O or metal–metal bond. A wider search can still find lower ones. A sputtered or ALD film isn't made so, and its structure may differ.", "known_errors": "An initial-state shift can have the wrong sign beside a defect: in our first 450 or so defects, r²SCAN's hole added 0.4 to 1.0 eV at a hydroxyl, and took 0.3 to 1.0 eV from a metal with trapped electrons, 0.2 ± 0.1 from a hydride's metal and 0.1 ± 0.2 from an O beside a vacancy. Beside a charged defect that was alone, with no free carriers, the shifts would be roughly 0.2 eV higher for each positive charge and lower for each negative one, which can be 100% of them, and that isn't added. The few drawn atoms leave the zero of the shifts with a hole unsure by about 0.04 eV, or 8% of a shift of 0.5 eV. In five defects' cells, a cutoff of 600 eV or four k-points moved r²SCAN's shifts by at most 0.01 eV, or 2% of their mean size. Between gases, such shifts were within about 5% of those of PySCF with all electrons, though each metal had only two or three gases. No larger cell was tried, and no second code has repeated a film.", "lab_check": "Against hydroxyls' measured O 1s shifts in eight crystalline hydroxides and oxyhydroxides, r²SCAN's were 14% (0.16 eV) off on average, mostly too small, which passes our bar of 25%. LAK's and HSE06's were 12% off. In amorphous InGaZnO₄, ZnGa₂O₄ and ZnAl₂O₄, seven separations of O 1s from a metal's line, less the same in that metal's own oxide, were 92% (0.23 eV) off in r²SCAN, which misses that bar, though the sources themselves scatter by 0.1 to 0.3 eV. The shifts of metal–metal bonds in GaSe and InSe had the right sign and were 33% too small, but are too few for a test. No shift at a vacancy or a hydride was checked.", "series": "XPS shifts: single H atoms in oxygen vacancies in amorphous InGaZnO₄ of low density (5.24 g/cm³)", "cell": {"name": "cell 5, site 109", "atoms_with_no_defect": "In24 Ga24 Zn24 O96", "side_Å": 13.19, "film's_density_g/cm³": 5.24}, "charge": "−1", "hydrogen_is": "H on metal", "metals_about_the_vacant_site_in_the_perfect_film": "Ga2Zn", "atoms_within_4_Å_of_the_defect_or_described_below,_by_their_numbers_in_this_cell,_xyz_in_Å": "the vacant site: -0.24 -0.17 -0.17; H 167: 0.00 0.00 0.00; Ga 27: 0.47 1.46 -0.57; Ga 33: 1.26 -1.35 0.04; Zn 67: -1.89 -1.29 -1.48; O 140: 1.50 -1.32 -1.78; O 101: 2.48 -0.54 1.21; O 87: 0.46 -2.66 0.96; O 77: 0.28 1.51 -2.39; O 132: -0.47 2.93 0.02; O 116: 2.11 2.14 -0.20; Zn 54: 0.38 -0.26 -3.16; Zn 62: -0.95 2.33 1.79; O 147: -2.53 1.23 1.40; O 146: -1.39 -3.04 -1.22; O 113: -3.41 -1.00 -0.36; O 80: 0.78 1.90 2.62; O 118: -1.50 -0.72 -3.28; O 93: -2.81 1.64 -1.50; Ga 43: 2.23 0.75 2.58; Ga 26: -3.59 0.84 -0.03; In 1: -1.39 -3.79 0.73; Zn 58: -1.83 3.27 -1.38", "about_this_form": ["Its H is bonded as at charge +1, and metals nearby trap the two further electrons. Except in Ga-rich films with no In, such forms nearly always lie over their site's form at +1 in HSE06, even with the Fermi level at the conduction edge."], "atoms": [{"line": "O 1s of atom 118", "is": "the most changed O within 4 Å", "neighbours_(and_how_many_O_each_metal_has)": "Zn at 1.93 Å (3 O), Zn at 1.94 Å (4 O), Zn at 2.01 Å (4 O), In at 2.26 Å (6 O)", "from_the_defect_Å": 3.41, "in_the_perfect_film": "Zn at 1.92 Å (4 O), Zn at 1.97 Å (4 O), Zn at 2.13 Å (4 O), In at 2.17 Å (6 O)", "moved_from_there_Å": 0.09, "initial-state_shift_in_r²SCAN_eV": 0.29, "of_which_the_change_from_the_perfect_film_eV": 0.6, "shift_with_the_hole_eV": {"r²SCAN": 0.19, "LAK": 0.19, "HSE06": 0.2}}, {"line": "Ga 2p of atom 27", "is": "the nearest metal to an H on metal", "neighbours": "O at 1.81, 1.83 and 1.85 Å; H at 1.64 Å; nearest metal Zn at 2.74 Å", "from_the_defect_Å": 1.64, "in_the_perfect_film": "O at 1.81, 1.83, 1.84 and 1.85 Å; nearest metal Zn at 2.68 Å", "moved_from_there_Å": 0.28, "initial-state_shift_in_r²SCAN_eV": 0.36, "of_which_the_change_from_the_perfect_film_eV": 0.69, "shift_with_the_hole_eV": {"r²SCAN": 0.16, "LAK": 0.16, "HSE06": 0.14}}, {"line": "In 3d of atom 1", "is": "a metal with a share of the trapped electrons", "neighbours": "O at 2.09, 2.14 and 2.18 Å; nearest metal In at 2.90 Å", "from_the_defect_Å": 3.9, "in_the_perfect_film": "O at 2.09, 2.09, 2.11, 2.11 and 2.31 Å; nearest metal In at 3.08 Å", "moved_from_there_Å": 2.22, "s_electrons_gained_in_r²SCAN": 0.18, "initial-state_shift_in_r²SCAN_eV": -0.04, "of_which_the_change_from_the_perfect_film_eV": 0.35, "shift_with_the_hole_eV": {"r²SCAN": -0.55, "LAK": -0.59, "HSE06": -0.59}}], "other_atoms_within_4_Å": {"columns": "the atom (and its neighbours), its distance from the defect in Å, its initial-state shift in r²SCAN, and the change in that from the perfect film, in eV", "rows": ["Ga 33 (3 O and 1 H, was 4 O) 1.84 0.86 0.93", "Zn 67 (3 O, was 4 O) 2.39 0.76 1.03", "O 140 (Ga2Zn) 2.63 0.36 0.47", "O 101 (InGa2) 2.81 0.52 0.20", "O 87 (InGaZn) 2.82 -0.14 0.28", "O 77 (Ga2Zn) 2.83 0.05 0.19", "O 132 (GaZn3) 2.97 0.07 0.20", "O 116 (GaZn2) 3.01 -0.45 -0.12", "Zn 54 (4 O) 3.06 -0.02 0.24", "Zn 62 (4 O) 3.09 -0.07 0.14", "O 147 (InGaZn) 3.11 -0.53 0.20", "O 146 (In2Zn) 3.27 -0.57 0.44", "O 113 (InGaZn) 3.29 -0.01 0.34", "O 80 (InGaZn) 3.32 -0.20 -0.11", "O 93 (GaZn2) 3.41 -0.31 0.24", "Ga 43 (4 O) 3.49 0.48 0.09", "Ga 26 (4 O) 3.50 -0.56 0.24", "Zn 58 (4 O) 3.98 -0.32 0.03"]}, "initial-state_shifts_in_r²SCAN_of_the_cell's_95_O": {"mean_change_from_the_perfect_film_of_the_12_within_4_Å_eV": 0.24, "greatest_eV": {"here": 0.93, "at_the_same_sites_in_the_perfect_film": 1.01}, "number_over_+0.8_eV": {"here": 1, "at_the_same_sites_in_the_perfect_film": 1}}, "rough_addition_to_the_shifts_beside_the_defect_if_it_were_alone,_with_no_background_or_free_carriers,_as_a_point_charge_in_the_film's_calculated_static_permittivity_eV": -0.26, "mean_seconds_for_one_hole_on_16_vCPUs,_with_the_last_two_starting_from_r²SCAN's_orbitals": {"the start in PBEsol": 219, "r²SCAN": 352, "LAK": 414, "HSE06": 2424}, "run_times": ["r²SCAN ground state, with core levels and field gradients, in VASP, 2 runs (168 atoms): 568 to 764 s each on 16 vCPUs (Intel Xeon).", "single points with a core hole in r²SCAN, then LAK, then HSE06, in VASP, 3 runs (168 atoms): 2,464 to 4,888 s each on 16 vCPUs (AMD EPYC, Intel Xeon).", "LAK ground state, with core levels and field gradients, in VASP (168 atoms): 532 s on 16 vCPUs (AMD EPYC).", "HSE06 ground state, with core levels and field gradients, in VASP (168 atoms): 4,445 s on 16 vCPUs (AMD EPYC)."]}